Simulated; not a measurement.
{"property": "XPS core-level shifts at a defect", "host": "wurtzite ZnO", "formula": "ZnO", "space_group": "P6_3mc", "defect": "Al on a site of Zn next to Mg on a site of Zn", "symbol": "Al_Zn–Mg_Zn(+1)", "charge": 1, "series": ["Core-level shifts of Al in wurtzite ZnO", "Core-level shifts of Mg in wurtzite ZnO", "Core-level shifts of the host's atoms around a guest on a site of Zn next to Mg on a site of Zn in wurtzite ZnO"], "method": "Every value is calculated by DFT, and not measured, in the plane-wave PAW program VASP 6.6.1. The cell has 140 sites, on a lattice from r²SCAN in our DFT code, with one mean-value k-point, a cutoff of 410 eV, a finer grid for the density than usual and the PAW files Al_GW, Mg_GW, O and Zn. The start is the lowest state of this charge in an earlier search of many sites, shapes and spins, in r²SCAN and HSE06. Its relaxation is in the meta-GGA r²SCAN, as a closed shell. That state's bonds, charges and core levels are used to choose at most three atoms, within 5.5 Å of the defect. On that structure, r²SCAN, the screened hybrid HSE06 and the GGA PBEsol give each one's binding energy as the difference of two total energies (ΔSCF), without and with a whole core hole. Its electron leaves the cell, the valence electrons relax, and the atoms and the other core electrons are held. The hole has no spin, and there is no spin–orbit coupling. Such an energy holds a constant of the PAW file, so only its shift is given, from a reference in the same supercell. Our own code aligns each cell with the perfect one by its far atoms' core levels, and takes out the potential of a charged defect's images, as Kumagai and Oba's point charges (Phys. Rev. B 89, 195205) in the crystal's calculated static permittivity. Bader charges are from critic2, with the smooth valence density summed in the whole density's basins, so they can differ from all-electron ones. The warm-ups start from neutral atoms' density, which in a charged cell draws a harmless warning from VASP's mixer (BRMIX).", "definitions": "A positive shift is to a higher binding energy. It's that between two peaks of one sample, with one Fermi level, in the limit of few defects. A defect that moves the Fermi level also moves all the peaks together, which isn't counted. A charged defect's own potential is counted, with no screening by free carriers or by a nearby defect of the other sign. The initial-state part is from the Kohn–Sham core level in the ground state, and the screening part is the rest, which is negative where the electrons screen the hole better than at the reference. The final state is the one that an SCF with a closed shell reached, and there are no satellites, widths or intensities. Few atoms lie beside a dilute defect, so a shift doesn't show that its peak could be seen. A small v is a vacancy.", "lab_check": "This method missed its lab check, whose mark was a mean miss of 25%. On 36 shifts of a host's atom with one or two known bonds changed, r²SCAN's mean miss was 0.63 eV, or 56% of the measured shifts' mean size (59% in HSE06 and 52% in PBEsol). Of the 34 that were measured at 0.3 eV or more, it gave 33 the right sign and 1 almost no shift, but it gave the smaller shift of Si–H in silicon the wrong sign. All are lines of O, C, Si, Ge or As, so no metal's line was checked, and none was measured at a lone defect in a bulk crystal. They are of the same bond at a surface, at an interface or in a film, where its strain, screening and charge differ. Our shift was too large in 13 of the 14 where our defect was charged (mostly O–H), and too small in 15 of the 22 where it was neutral. On 6 shifts between two forms of a guest, mostly in heavily doped or implanted samples, r²SCAN's mean miss was 2.55 eV (89%), with every sign right. Most of that miss is from two shifts in SiO₂ between forms of opposite charge, which it made about 2.5 times too large.", "known_error": "In our tests in r²SCAN, a cell about twice as large moved 35 shifts at 16 charged defects by a mean 0.02 eV (1.5% of their mean size) and at most 0.08, and 12 shifts at 6 neutral ones by a mean 0.04 eV (6%) and at most 0.15, at a deep defect in silicon. A cutoff of 600 eV with harder PAW files for the light elements moved 20 shifts by a mean 0.01 eV (0.7%). Like atoms' core levels in the perfect cells differ by up to 0.04 eV, and mostly by under 0.01, so a shift of under 0.1 eV means little. Searching 61 defects again, with three times the random moves, found a lower state at 7 of their 183 stable charges (4%).", "notes": ["In our tests on a few gas molecules, the frozen core of this PAW file for Al put two Al 2p shifts a mean 0.15 eV (12%) off all-electron ΔSCF's in PySCF.", "In our test on one pair of gas molecules, the frozen core of this PAW file for Mg made the Mg 2p shift 13% larger than all-electron ΔSCF's in PySCF."], "lines": [{"line": "Al 2p", "atom": "Al1", "which": "the defect's own Al", "neighbours_in_r²SCAN": "4 O at 1.79 Å", "Bader_charge_in_r²SCAN_e": 2.48, "against": "the line of Al_Zn(+1) in the same crystal", "shift_eV": {"r²SCAN": 0.01, "HSE06": 0.01, "PBEsol": 0.01}, "agreement_between_methods": "The three methods agree that it's within 0.1 eV of zero. They span 0.00 eV.", "parts_in_r²SCAN_eV": {"initial_state": 0.0, "screening": 0.01}, "alignment_and_images_included_in_r²SCAN_eV": 0.01, "reference_sites_in_r²SCAN": [{"neighbours": "4 O at 1.79 Å", "Bader_charge_e": 2.48}]}, {"line": "Mg 2p", "atom": "Mg2", "which": "the defect's own Mg", "neighbours_in_r²SCAN": "4 O at 1.95 to 2.01 Å", "Bader_charge_in_r²SCAN_e": 1.66, "against": "the line of Mg_Zn(0) in the same crystal", "shift_eV": {"r²SCAN": 0.61, "HSE06": 0.63, "PBEsol": 0.58}, "agreement_between_methods": "The three methods agree on the sign. They span 0.05 eV, or 8% of their mean size.", "parts_in_r²SCAN_eV": {"initial_state": 0.58, "screening": 0.03}, "alignment_and_images_included_in_r²SCAN_eV": 0.4, "reference_sites_in_r²SCAN": [{"neighbours": "4 O at 1.95 to 1.96 Å", "Bader_charge_e": 1.66}]}, {"line": "O 1s", "atom": "O6", "which": "the O whose bonds the defect changes most, or one of several such, which is on or near a site of its own, 1.8 Å from the nearest part of the defect", "neighbours_in_r²SCAN": "1 Al at 1.79 Å, 1 Mg at 2.01 Å and 2 Zn at 2.05 Å", "Bader_charge_in_r²SCAN_e": -1.51, "against": "the line of O in the perfect crystal", "shift_eV": {"r²SCAN": 1.06, "HSE06": 1.1, "PBEsol": 0.94}, "agreement_between_methods": "The three methods agree on the sign. They span 0.16 eV, or 15% of their mean size.", "parts_in_r²SCAN_eV": {"initial_state": 0.6, "screening": 0.46}, "alignment_and_images_included_in_r²SCAN_eV": 0.41, "reference_sites_in_r²SCAN": [{"neighbours": "4 Zn at 1.97 to 1.98 Å", "Bader_charge_e": -1.27}]}], "structure_in_r²SCAN": {"shape": "One Al lies on a 4-fold site of Zn, with 4 O at 1.79 Å. One Mg lies on a 4-fold site of Zn, with 4 O at 1.95 to 2.01 Å. Those two atoms are 3.19 Å apart.", "largest_force_eV_per_Å": 0.03, "triplet_above_the_closed_shell_at_this_structure_and_k_point_eV": 2.08, "nearest_and_most_shifted_atoms": {"columns": "atom, x, y and z (Å from the defect's middle), Bader charge (e), and initial-state shift (eV; Al 2p, Mg 2p, O 1s and Zn 2p) from its own site in the perfect crystal, or for one of the defect's own atoms from its reference", "rows": ["Al1 0.000 -0.933 -1.291 +2.48 +0.00", "Mg2 0.000 0.933 1.291 +1.66 +0.58", "O3 -1.469 -1.776 -1.861 -1.44 +0.75", "O4 1.469 -1.776 -1.862 -1.44 +0.76", "O5 -0.001 0.765 -1.854 -1.45 +0.76", "O6 0.000 -0.912 0.501 -1.51 +0.60", "O7 1.601 1.858 0.682 -1.36 +0.13", "O8 -1.601 1.858 0.682 -1.36 +0.12", "O9 0.000 0.926 3.244 -1.36 +0.13", "Zn10 1.631 1.870 -1.287 +1.27 +0.57", "Zn11 -1.632 1.871 -1.287 +1.27 +0.57", "Zn12 -1.623 -1.868 1.304 +1.27 +0.59", "Zn13 1.621 -1.867 1.305 +1.27 +0.59", "Zn14 1.616 -1.857 -3.908 +1.28 +0.53", "Zn15 -0.002 0.936 -3.905 +1.28 +0.54", "Zn16 -1.615 -1.860 -3.911 +1.28 +0.53"]}, "references": {"Al_Zn(+1)": "One Al lies on a 4-fold site of Zn, with 4 O at 1.79 Å.", "Mg_Zn(0)": "One Mg lies on a 4-fold site of Zn, with 4 O at 1.95 to 1.96 Å."}, "primitive_cell_Å": ["3.2354 0.0000 0.0000", "-1.6177 2.8020 0.0000", "0.0000 0.0000 5.2115"], "supercell_matrix": [[2, 4, -1], [1, -3, -1], [-4, -3, -1]], "nearest_image_Å": 12.4}, "run_times": ["r²SCAN relaxation in VASP, with core levels and a triplet's single point, 3 runs (140 atoms): 430 to 917 s each on 16 vCPUs (AMD EPYC).", "r²SCAN relaxation of the perfect cell in VASP, with core levels (140 atoms): 606 s on 16 vCPUs (AMD EPYC).", "r²SCAN single point in VASP, and its Bader charges in critic2, 4 runs (140 atoms): 379 to 525 s each on 16 vCPUs (AMD EPYC).", "r²SCAN single points without a core hole and with each, in VASP, from a semilocal warm-up, 4 runs (140 atoms): 648 to 1,777 s each on 16 vCPUs (AMD EPYC).", "HSE06 single point without a core hole, in VASP, from a semilocal warm-up, 4 runs (140 atoms): 999 to 1,430 s each on 16 vCPUs (AMD EPYC, Intel Xeon).", "HSE06 single point with a core hole, in VASP, from a semilocal warm-up, 6 runs (140 atoms): 931 to 2,049 s each on 16 vCPUs (AMD EPYC, Intel Xeon).", "PBEsol single points without a core hole and with each, in VASP, from a semilocal warm-up, 4 runs (140 atoms): 322 to 633 s each on 16 vCPUs (AMD EPYC).", "PBEsol single point without a core hole, in VASP, from a semilocal warm-up (140 atoms): 241 s on 16 vCPUs (AMD EPYC)."]}